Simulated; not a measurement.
{"property": "capture of carriers at a defect's level", "host": "monoclinic HfO₂", "formula": "HfO2", "space_group": "P2_1/c", "defect": "C on a site of O next to Sc on a site of Hf", "symbol": "C_O–Sc_Hf", "level": "(-2/-3)", "lies_on": "site 1 of O's 2 kinds (4 Hf at a mean 2.20 Å in the crystal)", "method": "Every value is calculated by DFT, and not measured, in our plane-wave PAW DFT code. Each is under its method's name: the screened hybrid HSE06; DD-r²SCAN, which is r²SCAN with a share of 1/ε∞ = 0.22 of unscreened exact exchange; the middle-range hybrid HISS; or plain r²SCAN, whose gap is too narrow. The cell has 144 sites, on r²SCAN's lattice, with one mean-value k-point and smooth cutoffs centred on 510 eV (HSE06 and HISS) and 540 eV (DD-r²SCAN and r²SCAN). Each charge's start came from a search of many sites, shapes and spins in r²SCAN and HSE06, on an earlier build. HSE06 relaxed those starts. To find two states that a downhill path joins, one charge's structure is then given the other charge and relaxed. Each method relaxed both states at those spins, and followed each along the line through the minima, with closed shells kept unpolarised. Lower electronic states were searched for at both minima's structures, and not at the other points. The points take a looser SCF tolerance than the default, which moved a test's energy by under 0.2 meV. Where the carrier leaves its orbital on the defect, the difference of the two curves is extended as a straight line. Levels have Kumagai and Oba's correction (Phys. Rev. B 89, 195205), and count from that method's own band edges. The ions beyond the cell are added, as a second vibration that a point charge displaces, to the relaxation energies, Huang–Rhys factors, light, barriers and cross-sections. Cross-sections follow Alkauskas, Yan and Van de Walle (Phys. Rev. B 90, 075202), on each method's anharmonic curves. All take HSE06's electron–phonon coupling with the bands within 26 meV of the edge, uncorrected for the cell's charge, and a point charge's Sommerfeld factor at HSE06's harmonic mean mass. That analysis is by our own code. There is no spin–orbit coupling, dispersion term, vibrational entropy or narrowing of the gap by vibrations.", "lab_check": {"result": "This kind missed most of the marks that were set before it was compared with measurements. Only its levels passed. The figures are HSE06's, mostly for Si, Ge and GaN, and no gate oxide or silicon nitride was checked.", "levels": "Passed in HSE06 and DD-r²SCAN, and missed in the other two. 55 of 57 were found, and missed by 0.13 eV on average (10% of the gap), and by up to 0.67. DD-r²SCAN's missed by 0.13, HISS's by 0.18 and r²SCAN's by 0.28. Differences within a host missed by 0.14 eV, which is 90% of their mean size, though those over 0.2 eV had the right sign in 93% of pairs. The only three in oxides (Ga₂O₃ and ZnO) were all about 0.4 eV too shallow (34 to 71% of their depth). HSE06's gaps of GaN and AlN are 8% too narrow, and the other hybrids' 5 to 16% too wide. Oxides' gaps may be further off.", "relaxation_energies": "Missed. 20 were too large by 0.17 eV on average (53% of the measured mean), as an offset and not a factor, and the other hybrids' were larger still. In GaN about 0.07 eV of that comes from how the measured ones are defined. Changes within a host were good to 28%, and those over 0.1 eV had the right sign in 96% of pairs. Ten phonon energies were 37% too low, largely as they leave out the ions beyond the cell.", "light": "Missed. All 16 energies were too low, by 0.45 eV on average (17%; DD-r²SCAN's missed by 12% and HISS's by 11%) and by up to 1.3 in ZnO, though changes over 0.2 eV within a host all had the right sign. Ten widths in GaN were within 11% on average, but their order was unreliable.", "cross_sections": "Missed badly. 30 of 44 got a value. The 16 that release under three times their relaxation energy were off by a median factor of 10, and by up to 10⁵. The other 14 were off by a median factor of about 6,000, and by up to 10¹⁰ or more, nearly all too low, as were all 7 at attractive centres.", "barriers": "Missed. The cross-sections' own had a value for only 11, which missed by 0.02 eV on average, or as much as their size. Of the 16 classical barriers on the curves, 8 were under 0.1 eV, and the rest were 0.12 to 2.3 eV. So a high barrier or a small cross-section here doesn't show that the real capture is slow."}, "known_error": "A random sample, of 69 levels of 25 defects, was repeated in HSE06 in a cell about twice as large, at one k-point. In gaps over 2 eV the levels moved by 0.3% of the gap on average, the relaxation energies by 1.5% of their mean and the barriers by 5% of theirs. In narrower gaps those were 1.3%, 7% and 27%, the last mostly in a few cases. Cross-sections typically moved under twofold, but at worst by over 10⁵ (in Ge). By the later, fuller set of those repeats, about one in nine distances between the minima, and one in seven Huang–Rhys factors, moved by 10% or more. Searching 26 crossings in all coordinates changed their barriers by about 20% of their mean, and lowered 5 by over 0.1 eV. In a small cell, VASP's HSE06 repeated 172 sums of the two relaxation energies to 0.3% of their mean in the wider gaps, and to 0.5% in the narrower. In one more it ended in another electronic state, and was 55% higher. A barrier that rests on an extended curve is rough. Searching 61 defects again, with three times the random moves, found a lower state at 7 of their 183 stable charges (4%).", "definitions": "Q is the mass-weighted distance along the straight line from the higher charge's minimum (x = 0) to the lower's (x = 1). A charge's relaxation energy is its energy at the other's structure above its own minimum. Its phonon energy is from the cell's curvature along Q about that minimum, and its Huang–Rhys factor counts the phonons in its relaxation. A barrier on the curves is the least classical energy at which the two states meet, with the carrier at its band's edge. Tunnelling or a crossing off the line can make a real activation energy far lower, and a repulsive centre's field adds to it. Marcus's is (released − λ)²/4λ, for the mean relaxation energy λ, where the two are within twofold. A capture is inverted if it releases more than the final charge's relaxation energy. Light's energies are vertical ones, between the level and that band's edge. They're given where they lie in the gap and both charges keep the carrier on the defect, and don't show that it glows. A width is at half height, for a Gaussian. It takes one vibration along the line for all those in the cell, and so is narrower than they would give wherever soft and stiff ones both take part. A cross-section is for direct capture by many phonons alone, into one final structure, and is the coefficient over √(3kT/m), with the density-of-states mass. It leaves out capture through excited or hydrogen-like states, other vibrations, Auger capture and light, so a real one can be far larger. The carrier is taken to be in its band, though many oxides trap holes by themselves. A host's atom between the sites, with an empty site beside it, has sometimes just swung aside by about 1 Å, with its bonds whole. A small v is a vacancy.", "notes_with_values_in_HSE06_unless_they_name_another_method": ["In this host HSE06 traps a hole with no defect, about 0.11 eV from its band's edge. So a defect binds one only by as much as its level is deeper than that.", "Some of these results are doubtful; see the notes after them."], "band_gap_eV": {"HSE06": 5.72, "DD-r²SCAN": 6.58, "HISS": 6.58, "r²SCAN": 4.59}, "level_above_valence_band_eV": {"HSE06": 3.33, "DD-r²SCAN": 3.87, "HISS": 4.05, "r²SCAN": 2.59}, "distance_between_the_minima_u½Å": {"HSE06": 2.24, "DD-r²SCAN": 2.27, "HISS": 2.32, "r²SCAN": 2.16}, "longest_move_of_an_atom_Å": {"HSE06": 0.1, "DD-r²SCAN": 0.1, "HISS": 0.11, "r²SCAN": 0.1}, "part_of_each_relaxation_energy_from_ions_beyond_the_cell_eV": 0.28, "states": [{"charge": -2, "net_spin_μB": 1, "structure_in_HSE06": "One Sc lies on a 7-fold site of Hf, with 6 O at 2.08 to 2.31 Å and 1 C at 2.23 Å. One C lies on a 4-fold site of O, with 3 Hf at 2.13 to 2.21 Å, 1 Sc at 2.23 Å and 4 O at 2.61 to 2.75 Å. Those two atoms are 2.23 Å apart.", "relaxation_energy_eV": {"HSE06": 0.93, "DD-r²SCAN": 0.97, "HISS": 1.01, "r²SCAN": 0.87}, "phonon_energy_meV": {"HSE06": 33, "DD-r²SCAN": 33, "HISS": 33, "r²SCAN": 32}, "Huang_Rhys_factor": {"HSE06": 23.0, "DD-r²SCAN": 24.0, "HISS": 25.0, "r²SCAN": 22.0}}, {"charge": -3, "net_spin_μB": 0, "structure_in_HSE06": "One Sc lies on a 7-fold site of Hf, with 6 O at 2.09 to 2.37 Å and 1 C at 2.15 Å. One C lies on a 4-fold site of O, with 3 Hf at 2.07 to 2.12 Å, 1 Sc at 2.15 Å and 1 O at 2.64 Å. Those two atoms are 2.15 Å apart.", "relaxation_energy_eV": {"HSE06": 0.95, "DD-r²SCAN": 0.98, "HISS": 1.02, "r²SCAN": 0.89}, "phonon_energy_meV": {"HSE06": 34, "DD-r²SCAN": 34, "HISS": 35, "r²SCAN": 34}, "Huang_Rhys_factor": {"HSE06": 23.0, "DD-r²SCAN": 24.0, "HISS": 25.0, "r²SCAN": 21.0}}], "electron_capture": {"reaction": "C_O–Sc_Hf(-2) + e⁻ → C_O–Sc_Hf(-3)", "centre": "repulsive", "energy_released_eV": {"HSE06": 2.39, "DD-r²SCAN": 2.71, "HISS": 2.53, "r²SCAN": 1.99}, "Marcus's_barrier_eV": {"HSE06": 0.56, "DD-r²SCAN": 0.78, "HISS": 0.56, "r²SCAN": 0.35}, "emitted_light_eV": {"HSE06": 1.44, "DD-r²SCAN": 1.73, "HISS": 1.5, "r²SCAN": 1.1}, "its_width_at_0_K_eV": {"HSE06": 0.5, "DD-r²SCAN": 0.51, "HISS": 0.52, "r²SCAN": 0.49}, "absorbed_light_that_frees_the_carrier_eV": {"HSE06": 3.33, "DD-r²SCAN": 3.68, "HISS": 3.53, "r²SCAN": 2.87}, "direct_multiphonon_cross_section_at_300_K_cm²": {"HSE06": 3.8e-24, "DD-r²SCAN": "under 1e-24", "HISS": 2.6e-24, "r²SCAN": 2.8e-22}, "in_HSE06": {"coupling_eV_per_u½Å": 0.016, "coupling_taken_at": "C_O–Sc_Hf(-3)", "Sommerfeld_factor_at_300_K": 0.00016, "coefficient_at_300_K_cm³_per_s": 3.5e-17, "cross_section_cm²": {"150 K": "under 1e-24", "450 K": 1e-22}, "its_activation_energy_near_300_K_eV": 0.2}}, "hole_capture": {"reaction": "C_O–Sc_Hf(-3) + h⁺ → C_O–Sc_Hf(-2)", "centre": "attractive", "energy_released_eV": {"HSE06": 3.33, "DD-r²SCAN": 3.87, "HISS": 4.05, "r²SCAN": 2.59}, "barrier_rests_on_an_extended_curve_in": "HSE06, DD-r²SCAN, HISS and r²SCAN", "barrier_on_the_curves_eV": {"HISS": "over 2.5"}, "Marcus's_barrier_eV": {"HSE06": 1.51, "DD-r²SCAN": 2.14, "HISS": 2.27, "r²SCAN": 0.83}, "emitted_light_eV": {"HSE06": 2.39, "DD-r²SCAN": 2.9, "HISS": 3.04, "r²SCAN": 1.72}, "its_width_at_0_K_eV": {"HSE06": 0.5, "DD-r²SCAN": 0.5, "HISS": 0.51, "r²SCAN": 0.48}, "absorbed_light_that_frees_the_carrier_eV": {"HSE06": 4.28, "DD-r²SCAN": 4.85, "HISS": 5.07, "r²SCAN": 3.48}, "doubts_on_the_cross_section": "In HSE06 the capture releases over three times its relaxation energy, where one vibration gives far too little, and other routes usually take over. An attractive centre often captures much faster through its hydrogen-like states.", "direct_multiphonon_cross_section_at_300_K_cm²": {"HSE06": "under 1e-24", "DD-r²SCAN": "under 1e-24", "HISS": "under 1e-24", "r²SCAN": 3.7e-22}, "in_HSE06": {"coupling_eV_per_u½Å": 0.0051, "coupling_taken_at": "C_O–Sc_Hf(-2)", "Sommerfeld_factor_at_300_K": 45.0}}, "agreement_between_methods": {"the_level_lies": {"in the gap's upper half": "HSE06, DD-r²SCAN, HISS and r²SCAN"}, "the_lower_barrier_on_the_curves_is": {"the electron's": "HSE06, DD-r²SCAN, HISS and r²SCAN"}, "the_electron's_capture_is": {"inverted": "HSE06, DD-r²SCAN, HISS and r²SCAN"}, "the_hole's_capture_is": {"inverted": "HSE06, DD-r²SCAN, HISS and r²SCAN"}, "range_of_λ_among_the_hybrids_as_percent_of_its_mean": 7}, "atoms_in_HSE06": {"orbital_that_takes_the_carrier": "By Löwdin's projections at x = 0.5 and one k-point, which can make like atoms differ, it has 53% on C1 (mostly p), 11% on Hf3 (mostly d), 7% on Hf2 (mostly d) and 5% on Hf1 (mostly d), and 1% on the half of the atoms that is furthest from the defect.", "bonds_and_near_distances_that_change_most_Å_from_-2_to_-3": ["Hf2–C1 2.184 → 2.084", "Hf3–C1 2.210 → 2.121", "Sc1–C1 2.231 → 2.148", "Hf1–O11 2.184 → 2.257", "Hf2–O10 2.114 → 2.180", "O2–Sc1 2.100 → 2.164"], "columns": "atom | place at x = 0, in Å from the defect's middle | move to x = 1, in Å | moments at x = 0 and 1, in μB | Bader charges likewise", "nearest_atoms": ["Sc1 | 0.51 -0.78 -0.62 | -0.04 0.04 0.07 | 0.04 0.00 | 2.12 2.09", "C1 | -0.51 0.78 0.62 | -0.05 -0.01 -0.04 | 0.54 0.00 | -1.60 -1.96", "O1 | 2.31 0.23 -0.34 | -0.01 0.01 0.02 | 0.00 0.00 | -1.35 -1.35", "O2 | 1.68 -2.37 -1.32 | -0.01 0.01 0.00 | 0.00 0.00 | -1.36 -1.36", "Hf1 | 0.07 2.24 2.04 | -0.03 -0.08 -0.06 | 0.03 0.00 | 2.62 2.58", "O3 | -0.15 0.67 -2.11 | 0.01 0.01 -0.02 | 0.01 0.00 | -1.40 -1.41", "Hf2 | -2.12 -0.35 1.56 | 0.05 0.03 -0.04 | 0.07 0.00 | 2.65 2.58", "O4 | 1.25 -1.47 1.32 | 0.06 -0.07 -0.01 | 0.03 0.00 | -1.35 -1.35", "Hf3 | -1.68 1.72 -1.01 | 0.03 0.01 0.04 | 0.14 0.00 | 2.66 2.60", "O5 | -1.11 -1.98 0.42 | 0.00 -0.03 0.01 | 0.01 0.00 | -1.41 -1.41", "O6 | -0.67 -1.88 -2.26 | -0.02 0.00 0.00 | 0.00 0.00 | -1.41 -1.41", "O7 | -1.08 3.31 0.38 | -0.02 0.08 -0.02 | 0.04 0.00 | -1.40 -1.41", "O8 | -2.98 0.31 -0.30 | -0.04 0.03 0.00 | 0.01 0.00 | -1.36 -1.36", "O9 | -1.02 0.66 3.29 | -0.01 0.01 0.02 | 0.02 0.00 | -1.40 -1.40", "O10 | -3.90 -1.47 1.29 | 0.00 -0.02 -0.01 | 0.01 0.00 | -1.36 -1.37", "O11 | 0.83 2.87 3.99 | 0.00 0.00 -0.02 | 0.00 0.00 | -1.37 -1.37"]}, "curves_in_HSE06": {"columns": "x | Q in u½Å | the cell's energy in eV above its own minimum, of C_O–Sc_Hf(-2) | of C_O–Sc_Hf(-3). Brackets mark a point that the curve leaves out, as one charge's electrons are changing their state there or before it, and a dash one that wasn't obtained.", "points": ["-2.05 | -4.60 | 2.594 | 5.601", "-1.50 | -3.35 | 1.395 | 3.877", "-0.97 | -2.18 | 0.596 | 2.488", "-0.47 | -1.04 | 0.138 | 1.406", "0.00 | 0.00 | 0.000 | 0.668", "0.25 | 0.56 | 0.040 | 0.380", "0.50 | 1.12 | 0.161 | 0.171", "0.75 | 1.68 | 0.364 | 0.043", "1.00 | 2.24 | 0.649 | 0.000", "1.45 | 3.25 | 1.372 | 0.145", "1.92 | 4.30 | (2.389) | 0.607", "2.38 | 5.34 | – | 1.408", "2.86 | 6.42 | – | 2.609"]}, "host_crystal": {"primitive_cell_Å": ["5.1136 0.0000 -0.0068", "0.0000 5.1816 0.0000", "-0.8647 0.0000 5.2237"], "supercell_matrix": [[-1, 2, -1], [1, 2, 1], [2, -1, -1]], "nearest_image_Å": 12.4, "means_over_directions_in_r²SCAN": {"optical_permittivity": 4.55, "static_permittivity": 17.6, "mean_longitudinal_optical_phonon_meV": 83}, "masses_of_one_band_and_valley_in_HSE06": {"electron": {"density_of_states": 1.6, "harmonic_mean": 1.3}, "hole": {"density_of_states": 3.1, "harmonic_mean": 2.7}}}, "notes_on_the_results": {"notes_with_values_in_HSE06_unless_they_name_another_method": ["This C_O–Sc_Hf(-2) lies 0.14 eV above the lowest that was found at that charge, and so is metastable. The level between the two charges' lowest states is at 3.47 eV from the valence band's edge.", "In the search for starts this pair at -2 and -3 lay above its separated parts at every Fermi level, so there it isn't bound, and would last only while they can't move."]}, "run_times": ["HSE06 relaxation and search for lower electronic states in our DFT code, 4 runs (144 atoms): 32 to 50 s each on one H100.", "HSE06 in our DFT code: both charges' relaxations, the points of both curves, and the searches for lower electronic states (144 atoms): 298 s on one H100.", "HSE06 relaxation of the perfect supercell, and band edges in the primitive cell, in our DFT code (144 atoms): 19 s on one H200.", "HSE06 electron–phonon couplings with the band edges in our DFT code (144 atoms): 195 s on one H100.", "DD-r²SCAN in our DFT code: both charges' relaxations, the points of both curves, and the searches for lower electronic states (144 atoms): 433 s on one H100.", "DD-r²SCAN relaxation of the perfect supercell, and band edges in the primitive cell, in our DFT code (144 atoms): 17 s on one H200.", "HISS in our DFT code: both charges' relaxations, the points of both curves, and the searches for lower electronic states (144 atoms): 428 s on one H100.", "HISS relaxation of the perfect supercell, and band edges in the primitive cell, in our DFT code (144 atoms): 49 s on one H200.", "r²SCAN in our DFT code: both charges' relaxations, the points of both curves, and the searches for lower electronic states (144 atoms): 1,586 s on 32 vCPUs (Intel Xeon 6975P-C).", "r²SCAN relaxation of the perfect supercell, and band edges in the primitive cell, in our DFT code (144 atoms): 20 s on 32 vCPUs (AMD EPYC)."]}